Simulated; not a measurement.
{"formula": "MnFe3", "space_group": "I4/mmm", "property": "magnetocrystalline anisotropy and orbital moments", "method": {"name": "r²SCAN with spin–orbit coupling, in the projected form, by second variation, summed by tetrahedra, without the spins' canting", "program": "dft", "known_error": "On 20 ferromagnetic metals in our tests, given their measured structures and orders, it had the measured easy direction for 16 and the anisotropy constant within a factor of two for 10, but another order can reverse its sign. r²SCAN has no unique form for spins that can tilt. On 60 random magnets with small cells, in the DFT code but with smearing, older PAW data and coarser k-meshes, the spin–orbit part in its multicollinear form, which we trust less, differed from the projected form's by a median of 21%, and had the other sign for 6."}, "notes": ["These values belong to the calculated collinear order, which may well not be the real one, and another order would have others.", "The anisotropy is for 0 K, and includes the dipolar energy. We haven't tested the orbital moments against measurements.", "An element's sites are numbered as they come in the structure.", "The remaining notes are on the crystal's structure and ground state.", "r²SCAN puts the magnetic metals Cr, Fe and Co too low in energy beside many of their compounds, so one that has been made can seem unstable, most of all where that element is among its competing phases.", "r²SCAN can give a metal moments that are too large, or that the real one lacks, and can choose the wrong order."], "caution": "The crystal's structure or ground state is in some doubt; see the notes after the results.", "values": {"anisotropy_constant_MJ_per_m3": -0.11, "anisotropy_energy_meV_per_magnetic_atom": -0.0088, "easy_plane_at_right_angles_to": "c", "direction_is_clear_of_the_k_point_error": true, "field_that_turns_it_out_of_the_plane_T": 0.1, "spin_magnetisation_T": 2.7, "orbital_moments_μB": {"spins along c": {"Fe1": 0.046, "Fe2": 0.047, "Fe3": 0.043}, "spins along a": {"Fe1": 0.047, "Fe2": 0.046, "Fe3": 0.046}}}, "structure": {"cell": {"a": 4.118, "c": 11.878}, "sites": [["Mn", "4e", 0, 0, 0.1249], ["Fe", "4c", 0, 0.5, 0], ["Fe", "4d", 0, 0.5, 0.25], ["Fe", "4e", 0, 0, 0.3729]], "relaxed_in": "r²SCAN", "starting_structure": "a calculated one from the Alexandria database"}, "ground_state": {"method": "r²SCAN", "program": "dft", "energy_above_hull_meV_per_atom": 121, "magnetic_order": "ferromagnetic"}, "notes_on_the_results": {"notes": ["Spin–orbit coupling is added to the collinear state by second variation. In r²SCAN the spin moments within atomic spheres are Mn 3.45, Fe1 2.98, Fe2 2.91, Fe3 2.82 μB. The magnetic atoms are taken to be those of Mn, Fe1, Fe2 and Fe3.", "The spins lie in the plane at right angles to c. Along c they cost 0.0088 meV per magnetic atom more, so K = −0.111 MJ/m³, to within about 0.007 from the k-points and how they are summed.", "In meV per magnetic atom, the energy along a less that along c is made of −0.0079 from spin–orbit coupling in second variation with smearing, −0.0011 from removing the smearing and +0.0003 from the dipolar fields between the atoms (without a sample's shape). Half the change in each element's spin–orbit energy is Mn −0.0057, Fe −0.0018. That splits what two elements cause together equally between them, and would add up to the first part if second order were exact.", "Orbital moments are means over a site's atoms, projected on orthogonalised (Löwdin) atomic orbitals, in second variation, and positive where parallel to the atom's spin.", "As a magnet it has no easy axis, and so no magnetic hardness.", "The dipolar part is summed over the spin density of the run without spin–orbit coupling. It leaves out each atom's field on itself, taking an atom to be all the points that lie nearest to it.", "In its projected form, r²SCAN sees the spin density only along the direction that is being tested, so a tilt of the spins away from that direction has no exchange field. Symmetry lets the spins cant when they lie along some of these directions. The projected form leaves out the energy of that canting, which can exceed the whole anisotropy, and reverse its sign.", "The finest k-mesh has 4,096 points. The directions' energies are summed on it by tetrahedra, which have no smearing but converge more slowly with the k-mesh. The density, the spin and orbital moments and the elements' shares have a Gaussian smearing of 0.1 eV. The PAW data and the cutoff, of 561 eV, are the defaults of the DFT code.", "The remaining notes are on the crystal's structure and ground state.", "The crystal's relaxation moved far from the starting structure.", "Another structure of this formula, one from the Materials Project in space group P4/mmm, lies 42 meV per atom below the crystal."]}, "run_times": {"this_property": ["r²SCAN single point (8 atoms, 512 k-points, spin-polarised): 24 s on 4 vCPUs (Intel Xeon).", "NumPy and SciPy, dipolar sum over the spin density: 6 s on 4 vCPUs (Intel Xeon).", "r²SCAN single point with force-theorem magnetic anisotropy, continued from the converged state, 2 runs (8 atoms, 512 k-points, spin-polarised): 92 s and 4.3 min (4,096-point k-mesh for the non-self-consistent bands) on 4 vCPUs (Intel Xeon).", "Together these used 25 vCPU-minutes."]}}